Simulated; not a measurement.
{"formula": "Sc2MgHfRh4", "space_group": "R-3m", "property": "electric field gradients and quadrupole couplings", "method": {"name": "r²SCAN", "program": "dft", "known_error": "In our tests on 74 crystals, 83 quadrupole couplings of various elements lay typically 10% from the measured ones, and within 25% four times in five, though small ones can be far off."}, "notes": ["The gradients are for atoms at rest. Vzz is the tensor's principal value of largest size. A coupling is the size of eQVzz/h, for the isotope's tabulated quadrupole moment Q (Stone, IAEA, INDC(NDS)-0833, 2021). A site's number counts its element's sites in the structure's order.", "Spin–orbit coupling is left out, which can move the gradients at and beside Hf. In our tests it moved some heavy elements' by next to nothing, and Bi's in Bi₂Se₃ by over half."], "caution": "Some of these results are doubtful; see the notes after them.", "values": {"sites": {"Sc": {"Vzz_1e21_V_per_m2": 0.18, "asymmetry": 0.0, "Vzz_axis": "along c (towards a neighbouring Rh)", "isotope": "45Sc", "quadrupole_coupling_size_MHz": 0.952, "highest_NQR_line_MHz": 0.204}, "Mg": {"Vzz_1e21_V_per_m2": 0.07, "asymmetry": 0.0, "isotope": "25Mg", "quadrupole_coupling_size_MHz": 0.348, "highest_NQR_line_MHz": 0.104}, "Hf": {"Vzz_1e21_V_per_m2": 0.23, "asymmetry": 0.0, "isotope": "177Hf", "quadrupole_coupling_size_MHz": 18.3, "highest_NQR_line_MHz": 3.93}, "Rh1": {"Vzz_1e21_V_per_m2": -2.43, "asymmetry": 0.0}, "Rh2": {"Vzz_1e21_V_per_m2": 4.79, "asymmetry": 0.0}}}, "structure": {"cell": {"a": 4.521, "c": 22.055}, "sites": [["Sc", "6c", 0, 0, 0.2549], ["Mg", "3a", 0, 0, 0], ["Hf", "3b", 0, 0, 0.5], ["Rh", "6c", 0, 0, 0.1271], ["Rh", "6c", 0, 0, 0.3777]], "relaxed_in": "r²SCAN", "starting_structure": "a calculated one from the Alexandria database"}, "ground_state": {"method": "r²SCAN", "program": "dft", "energy_above_hull_meV_per_atom": 8, "magnetic_order": "none"}, "notes_on_the_results": {"notes": ["At Sc, a coarser mesh of k-points changes the gradient by 6%.", "At Mg, Hf, Rh1 and Rh2, a coarser mesh of k-points may change the gradient by up to a quarter, or by 0.04 × 10²¹ V/m² where it is small."]}, "run_times": {"this_property": ["r²SCAN single point with electric field gradients (8 atoms, 2,916 k-points): 9 s on 16 vCPUs (AMD EPYC).", "r²SCAN single point with electric field gradients (8 atoms, 1,372 k-points): 21 s on 4 vCPUs (AMD EPYC).", "Together these used 3.8 vCPU-minutes."]}}